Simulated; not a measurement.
{"formula": "BaTiS3", "space_group": "Cc", "property": "relaxed structure and formation energy", "method": {"name": "r²SCAN", "program": "dft", "known_error": "On compounds other than oxides and halides in our tests, it missed measured formation enthalpies by 0.06 eV per atom and volumes by 1.6% on average. Its competing phases and elements may have used any of our builds. Put on one zero, their energies agreed within 0.13 meV per atom in nine of ten, but about one magnetic run in fifty ended in another state."}, "notes": ["The hull is built from a list of measured and predicted phases of these elements, in the same method. Most of those were relaxed by a learned potential and then loosely by DFT, which in a few left the potential's cell as it was.", "In our tests the cohesive energies of 22 transition metals missed by 0.4 eV per atom on average, and a compound carries its elements' errors in proportion.", "A label such as S1 counts that element's sites, in the structure's order.", "The formation energy is relative to bcc Ba, ω-Ti (lower in r²SCAN than its usual form) and orthorhombic S₈."], "caution": "Some of these results are doubtful; see the notes after them.", "structure": {"cell": {"a": 6.837, "b": 11.795, "c": 5.933, "beta": 97.62}, "sites": [["Ba", "4a", 0, 0.1708, 0], ["Ti", "4a", 0.0072, 0.4777, 0.7136], ["S", "4a", 0.0043, 0.324, 0.4917], ["S", "4a", 0.2522, 0.4251, 0.0352], ["S", "4a", 0.2633, 0.0747, 0.4579]], "relaxed_in": "r²SCAN", "before_relaxation": {"source": "a calculated one from the Alexandria database", "space_group": "Cc", "cell": {"a": 6.875, "b": 11.828, "c": 5.935, "beta": 97.25}, "sites": [["Ba", "4a", 0, 0.1702, 0], ["Ti", "4a", 0.0071, 0.4774, 0.7142], ["S", "4a", 0.0039, 0.3245, 0.4876], ["S", "4a", 0.252, 0.4242, 0.0332], ["S", "4a", 0.2637, 0.0755, 0.46]]}}, "values": {"formation_energy_eV_per_atom": -1.951, "energy_above_hull_meV_per_atom": 0, "cohesive_energy_eV_per_atom": 5.07, "band_gap_eV": 0.66, "gap_is_direct": true, "least_direct_gap_eV": 0.66, "density_g_per_cm3": 3.94, "volume_Å3_per_atom": 23.71, "magnetic_order": "none", "dimensions_of_bonding": 3, "is_polar": true, "nearest_neighbours_Å": {"Ti–S": 2.24, "Ba–S": 3.24}, "neighbours": {"Ba": "12 S (10 at 3.24 to 3.52 and 2 at 3.96 to 4.05 Å) and 2 Ti at 3.94 and 4.00 Å [BaS₁₂ anticuboctahedron]", "Ti": "6 S (5 at 2.24 to 2.45 and 1 at 2.86 Å) and 2 Ti at 3.01 Å [TiS₆ octahedron, uneven bonds, angles 79 to 102°]", "S1": "2 Ti at 2.24 and 2.86 Å (71° apart) and 4 Ba at 3.38 to 3.52 Å", "S2": "2 Ti at 2.39 and 2.45 Å (77° apart) and 4 Ba (3 at 3.24 to 3.45 and 1 at 3.96 Å)", "S3": "2 Ti at 2.39 and 2.43 Å (77° apart) and 4 Ba (3 at 3.26 to 3.44 and 1 at 4.05 Å)"}, "lowest_mixture_of_other_formulas": [{"formula": "Ba2TiS4", "space_group": "Pnma", "share_of_atoms": 0.7, "formation_energy_eV_per_atom": -2.123, "structure_is_from": "the Materials Project"}, {"formula": "TiS2", "space_group": "P-3m1", "share_of_atoms": 0.3, "formation_energy_eV_per_atom": -1.498, "structure_is_from": "the Materials Project"}], "energy_above_that_mixture_meV_per_atom": -16}, "measured": ["Measured on BaTiS3 (quasi-1D hexagonal, P63cm): band gap 0.35 eV (polarised infrared transmission).", "Measured on BaTiS3 (hexagonal room-temperature phase, P63cm): band gap 0.3 eV (300 K, scanning tunnelling spectroscopy).", "Measured on BaTiS3 (quasi-1D hexagonal, P63cm): band gap 0.28 eV (optical absorption).", "Measured on BaTiS3 (hexagonal, P63cm): band gap 0.3 eV (approximate value).", "Measured on BaTiS3 (P63/mmc): volume 22.92 Å³/atom (diffraction)."], "notes_on_the_results": {"notes": ["DFT reaches this structure both by itself and after a learned potential has taken the relaxation's first steps. No distortion of lower symmetry was looked for, except any that an order of spins or orbitals brings, so the crystal may be unstable against one.", "With a gap as narrow as this crystal's, r²SCAN can put the wrong valley lowest, as it does in Ge.", "Through its 12 S, Ba shares faces with 8 Ba and 6 Ti, and corners with 6 Ba and 6 Ti. Through its 6 S, Ti shares faces with 6 Ba and 2 Ti, and corners with 6 Ba.", "Another structure of this formula, one from the Materials Project in space group P6_3/mmc, lies 14 meV per atom above the crystal.", "No lower state came from starting with parallel or opposed spins.", "The band gap is direct, at Γ.", "At its size, the gap in r²SCAN is typically 20 to 40% too narrow, by our tests, and can be under half the real one."]}, "run_times": {"relaxation_and_ground_state": ["The learned potential PET-MAD, first guess at the structure, which DFT may not use (10 atoms): 11 s on 4 vCPUs (AMD EPYC).", "r²SCAN single point, 7 runs (10 atoms): from 11 s (60 k-points, light settings) to 28 s (40 k-points, spin-polarised) on 4 vCPUs (AMD EPYC), summing to 2.6 min.", "r²SCAN relaxation (10 atoms, 80 k-points, 7 steps): 19 s on 16 vCPUs (AMD EPYC).", "r²SCAN relaxation (10 atoms, 40 k-points, 5 steps): 19 s on 4 vCPUs (AMD EPYC).", "r²SCAN single point with band energies (10 atoms, 108 k-points, bands at 177 k-points): 19 s on 16 vCPUs (AMD EPYC).", "r²SCAN single point with band energies (10 atoms, 108 k-points, bands at 5 k-points): 17 s on 4 vCPUs (AMD EPYC).", "Together these used 24 vCPU-minutes."]}}